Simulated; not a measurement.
{"fragment": "C2H2", "formula": "C2H2", "covered_by": "Si*, 24 in the cell, or 17.7 a nm²", "face": "Mo₃Si(110)", "about": "Part of a network of reactions for the thermal atomic layer deposition of Mo3Si on itself. The slab was cut from the crystal at rev-vdW-DF2's lattice (a = 4.891 Å), and is 6.7 Å thick, with its lowest 44% of atoms held and Si outermost. In rev-vdW-DF2 it had the lowest surface energy of 15 endings of 5 low-index faces that aren't polar, each in its smallest cell, at chemical potentials midway between those of the film's equilibria with its two neighbouring solids. In rev-vdW-DF2's tests of this slab with Cl, CO and an adatom, a finer k-mesh than the energies' moved an energy of adsorption by up to 0.008 eV (0.5%), a wider cell (where the site was the same) by 0.005 eV (0.3%), and more held layers by 0.05 eV (3.1%), where the percentages are of those energies' mean size.", "method": "Plane-wave PAW DFT in our DFT code. rev-vdW-DF2 made the structures and vibrations, from starts that learned potentials proposed, and r²SCAN+rVV10, optB88-vdW and RPBE are single points on those structures. optB88-vdW is close kin to rev-vdW-DF2, so their agreement shows little. RPBE has no dispersion, so it binds large fragments too weakly, to the slab and to each other. A star marks what is adsorbed. Energies are electronic, with no zero-point energy unless they say so. PET-MAD ran with D3 dispersion. The slab is Mo48Si24, with its lowest 32 atoms held, in a cell of 1.35 nm² by 25 Å, with a dipole correction. Its k-mesh is 2×2 shifted for structures and 3×3 shifted for energies, which are extrapolated from a Gaussian smearing of 0.2 eV. Each energy had a search for lower electronic states. rev-vdW-DF2's also tested for a magnet, and the other methods have spin only where it found one. In a bond or a structure the slab's atoms are marked (s) and the layer's (l), and z is from the slab's highest atom under the layer alone. Atoms count as bonded within 1.22 times the sum of their covalent radii plus 0.1 Å, and hollows of different stacking aren't told apart. Wavenumbers are with the slab held still, so by the reduced mass the stretch of a bond to one of its atoms is too low, by up to about half where that atom is much the lighter. The layer is held still too, so the stretch of a heavy atom's bond to one of its light atoms can be several times too low. The layer serves as the surface. Its atoms stay near their places in the lowest arrangement found in which all touch the slab, and none of the slab's moves by over about 1.8 Å. Each energy is taken against that layer alone. Whatever the equation names is added to the whole layer. Whether such a layer would form, or last at a process's temperature, isn't tested here.", "the_layer_alone_in_rev-vdW-DF2": {"copies_by_their_bonds": {"Si to 1 Si": 7, "Si to 3 Mo and 2 Si": 5, "Si to 2 Mo and 2 Si": 4, "Si to 1 Mo": 3, "Si to 2 Mo and 1 Si": 2, "Si to 3 Mo and 1 Si": 2, "Si to 3 Mo and 3 Si": 1}, "contacts_of_bonding_length_between_copies": {"Si–Si": 40}}, "known_errors": ["Against 9 binding energies of H, O and small molecules on Ru, Rh and Ir, derived from measurements, the mean absolute error was 0.33 eV (29% of the mean size) in rev-vdW-DF2, 0.49 (43%) in r²SCAN+rVV10, 0.33 (29%) in optB88-vdW and 0.29 (25%) in RPBE. In rev-vdW-DF2, all of them were too strong. RPBE's error is mostly that of NH₃ and two alkanes, which it binds too weakly or not at all. In rev-vdW-DF2, 7 differences between them of over 0.2 eV (0.61 on average) were 25% off, and 100% had the right sign. So rev-vdW-DF2 missed our pass mark (0.2 eV and 25%, with differences under 50% off and 85% right in sign). Trends between faces are barely tested. No measured case had a halogen, a precursor or a large ligand, or was on Mo or a compound.", "That check is of clean faces. Among spectators only two values were checked, water's binding among O on Ru and CO's barrier to burning among O on Rh (with 0.44 of a layer, against the measured 0.5), and the mean absolute error was 0.18 eV (20% of the mean size) in rev-vdW-DF2, 0.33 (37%) in r²SCAN+rVV10, 0.18 (21%) in optB88-vdW and 0.27 (30%) in RPBE. These are too few for a pass.", "A lower arrangement may exist. A fragment that is no step's reactant has seldom had such a start.", "Of 161 random states and tops on covered faces, a search twice as long from another seed found one lower by over 0.1 eV for 29 (18%), by 1.12 eV at most, and only a higher one for 25. It found one for 1 of the 2 that had none.", "In 14 random cases with no spin in the narrower cells, VASP's r²SCAN+rVV10 gave the saddles' heights over their two ends within 0.008 eV of this program's on average (1.0% of their mean size), and 0.04 eV at worst."], "search": "The learned potential PET-MAD relaxed 40 starts, and then 16 changes to the lowest. Another learned potential relaxed the lowest again, with more starts. DFT relaxed 3 of the proposed structures.", "reaction": "C2H2(g) → C2H2*", "its_energy_eV": {"covered": {"rev-vdW-DF2": -2.38, "r²SCAN+rVV10": -2.67, "optB88-vdW": -2.35, "RPBE": -1.89, "range": "0.78 eV, 34% of their mean size (0.32 eV without RPBE)", "signs": "agree"}, "clean": {"rev-vdW-DF2": -2.3, "r²SCAN+rVV10": -2.41, "optB88-vdW": -2.2, "RPBE": -1.65}}, "rise_from_the_clean_face_eV": {"rev-vdW-DF2": -0.08, "r²SCAN+rVV10": -0.26, "optB88-vdW": -0.14, "RPBE": -0.24, "range": "0.18 eV, 100% of their mean size (0.18 eV without RPBE)", "signs": "agree"}, "in_rev-vdW-DF2": {"bonded": "C to 1 Si (×2)", "bonded_on_the_clean_face": "C to 1 Mo and 1 Si; C to 2 Mo", "bonds_to_the_slab_Å": {"C1–Si(l)": [1.86], "C3–Si(l)": [1.88]}, "own_bonds_Å": {"C1–H2": 1.1, "C1–C3": 1.35, "C3–H4": 1.1}, "bader_charge_e": -1.36, "bader_charges_e": {"C1": -0.73, "H2": 0.04, "C3": -0.71, "H4": 0.04}, "work_function_eV": {"the_layer_alone": 4.65, "with_it": 4.46}, "structure_Å": "C1 0.00 0.00 4.00; H2 -0.56 0.05 4.94; C3 1.12 -0.75 3.91; H4 1.46 -1.32 4.78; Si(l) -0.49 1.02 2.52; Si(l) 2.09 -1.13 2.34"}, "run_times": ["a search for a fragment's layers with the learned potential PET-MAD (104 atoms): 2,033 s on 16 vCPUs (AMD EPYC).", "anneals by molecular dynamics, and relaxations with a learned potential, and not DFT (96 atoms): 96 s on one shared H100.", "relaxations with a learned potential, and not DFT, 2 runs (96 to 100 atoms): 3 to 12 s each on one shared H100.", "rev-vdW-DF2 relaxation of a slab in our DFT code, 8 runs (96 to 100 atoms): 106 to 278 s each on 16 vCPUs (AMD EPYC, Intel Xeon).", "rev-vdW-DF2 single point on a slab in our DFT code, with a search for lower electronic states, 4 runs (96 to 100 atoms): 51 to 782 s each on 16 vCPUs (AMD EPYC, Intel Xeon).", "a search for a fragment's poses with the learned potential PET-MAD (100 atoms): 236 s on 16 vCPUs (Intel Xeon).", "r²SCAN+rVV10 single point on a slab in our DFT code, with a search for lower electronic states, 2 runs (96 to 100 atoms): 280 to 488 s each on 16 vCPUs (AMD EPYC, Intel Xeon).", "optB88-vdW single point on a slab in our DFT code, with a search for lower electronic states, 2 runs (96 to 100 atoms): 88 to 119 s each on 16 vCPUs (AMD EPYC, Intel Xeon).", "RPBE single point on a slab in our DFT code, with a search for lower electronic states, 2 runs (96 to 100 atoms): 53 to 63 s each on 16 vCPUs (AMD EPYC, Intel Xeon).", "rev-vdW-DF2 force constants of an adsorbate by finite differences in our DFT code (100 atoms): 597 s on 16 vCPUs (AMD EPYC)."]}